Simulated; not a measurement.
{"material": "Si₀.₇₅Ge₀.₂₅/Si₀.₉₀₆₂₅Sn₀.₀₉₃₇₅ on Si₀.₇₅Ge₀.₂₅(110)", "family": "junctions of silicon, germanium and tin", "design": {"substrate": "Si0.75Ge0.25", "face": "110", "first": "Si0.75Ge0.25", "second": "Si0.90625Sn0.09375"}, "junction": "Si₀.₇₅Ge₀.₂₅/Si₀.₉₀₆₂₅Sn₀.₀₉₃₇₅ on Si₀.₇₅Ge₀.₂₅(110)", "substrate": "Si0.75Ge0.25", "face": "110", "method": "VASP 6.6.1, with our DFT code for larger cells. Each layer is strained to the substrate's lattice and relaxed in r²SCAN+rVV10. Its band edges are HSE06's, plus the shift that spin–orbit coupling gives the valence edge in r²SCAN. A superlattice of the two, relaxed in r²SCAN, lines them up. An alloy's conduction edge is the centre of its lowest unfolded valley. An alloy's valence edge comes from the centre of its cell's three top levels, split again by the standard three-band formula, with its parents' calculated splitting under this strain and the cell's own strength of spin–orbit coupling. For both layers, our DFT code then relaxed the small cell and several random ones of 256 atoms in r²SCAN+rVV10, under the same strain, and calculated their levels in HSE06. The random cells' mean edges take the place of the small cell's. They are lined up with that cell by the mean potential at their atoms. The two programs' energies are matched at the small cell's highest filled and lowest empty levels, and our DFT code's unfolded weights are scaled to match VASP's in the small cell. The superlattice, the spin–orbit shift and the structures that are shown are the small cell's. In each random cell, the top levels that the strain leaves within 0.1 eV of the highest are averaged and split again, and a valley's centre leaves out levels over 1 eV above its median.", "check_against_measurements": {"summary": "Against 19 measured junctions on (001), the barrier for holes missed by 0.10 eV on average, which passed narrowly. Most were measured by only one laboratory each, 17 have pure silicon as one side, and only three differ in tin, by up to 10%. The four barriers for electrons all join silicon to alloys with at most 35% germanium, so those in germanium-rich or tin alloys are unchecked, as are junctions of germanium with its tin alloys, the (110) face and the gaps.", "properties": {"barrier for holes": {"bar": "met", "least_change_taken_as_resolved": "0.2 eV"}, "barrier for electrons": {"bar": "missed, with only four measured junctions against the six needed, though those were 0.05 eV off on average", "least_change_taken_as_resolved": "0.2 eV"}}}, "limits": "The atoms are at rest and the interfaces abrupt. Each layer is taken as coherent and uniform, whether or not it could be grown so. This method's gaps are mostly too small, by up to about 0.3 eV in cubic III–V compounds, 0.5 in cubic II–VI ones and 0.9 in ZnO, so it can close a narrow gap that is really open. The random cells' standard errors are only from the scatter between them, and their edges aren't known to have converged with their size. A widely spread valley's centre is only a rough stand-in for a band edge, since real states lie below it. It depends a little on how the two programs' energies are matched, and on how far up its levels are counted. Alloys of very unlike anions can have partly localised states above their valence edge. The check against measurements was made without the larger cells, so it doesn't test that step.", "definition": "A barrier is the step in energy that a carrier meets in passing from the first layer into the second, as the mean of the superlattice's two interfaces. For electrons it is the second layer's conduction edge less the first's, and for holes the first layer's valence edge less the second's.", "barriers_eV": {"HSE06": {"electrons": -0.12, "holes": -0.069}, "HSE06 with spin–orbit coupling": {"electrons": -0.12, "holes": -0.079}}, "alignment_as_calculated": "of type I, with both carriers in the second layer, though its smaller barrier is near enough to zero for the method's error to change the type", "first_layer": {"material": "Si0.75Ge0.25", "cell": "one special quasirandom structure of 32 atoms, and 4 random cells of 256 for its edges", "unstrained_a_by_Vegards_law_A": 5.486, "mean_strain_in_plane_percent": 0.0, "strain_along_growth_axis_percent": -0.17, "mean_tensile_stress_in_plane_GPa": 0.2, "mean_bond_lengths_A": {"Ge–Ge": 2.43, "Si–Ge": 2.39, "Si–Si": 2.358}, "band_gap_eV": {"HSE06": 1.09, "HSE06 with spin–orbit coupling": 1.051}, "standard_errors_of_the_random_cells_mean_eV": {"valence_edge": 0.001, "conduction_edge": 0.001, "gap": 0.001}, "HSE06_valleys_above_conduction_edge_eV": {"Δ": [0.0, 0.0, 0.0], "X": [0.13, 0.13, 0.13], "L": [0.75, 0.75, 0.75, 0.75], "Γ": [2.03]}, "splitting_of_top_two_valence_bands_from_its_parents_under_this_strain_eV": 0.0, "small_cells_own_highest_level_above_the_valence_edge_eV": 0.009, "structure_before_relaxing": {"cell_A": [[7.758, 0.0, 0.0], [0.0, 10.972, 0.0], [0.0, 0.0, 7.758]], "symbols": ["Si", "Si", "Si", "Ge", "Si", "Si", "Si", "Si", "Ge", "Si", "Si", "Si", "Ge", "Si", "Si", "Si", "Si", "Si", "Si", "Si", "Si", "Ge", "Ge", "Si", "Ge", "Si", "Ge", "Si", "Si", "Ge", "Si", "Si"], "positions_A": [[0.0, 0.0, 0.97], [0.0, 1.372, 2.909], [1.94, 2.743, 2.909], [1.94, 4.114, 0.97], [0.0, 0.0, 4.849], [0.0, 1.372, 6.789], [1.94, 2.743, 6.789], [1.94, 4.114, 4.849], [0.0, 5.486, 0.97], [0.0, 6.858, 2.909], [1.94, 8.229, 2.909], [1.94, 9.6, 0.97], [0.0, 5.486, 4.849], [0.0, 6.858, 6.789], [1.94, 8.229, 6.789], [1.94, 9.6, 4.849], [3.879, 0.0, 0.97], [3.879, 1.372, 2.909], [5.819, 2.743, 2.909], [5.819, 4.114, 0.97], [3.879, 0.0, 4.849], [3.879, 1.372, 6.789], [5.819, 2.743, 6.789], [5.819, 4.114, 4.849], [3.879, 5.486, 0.97], [3.879, 6.858, 2.909], [5.819, 8.229, 2.909], [5.819, 9.6, 0.97], [3.879, 5.486, 4.849], [3.879, 6.858, 6.789], [5.819, 8.229, 6.789], [5.819, 9.6, 4.849]]}, "structure_after_relaxing": {"cell_A": [[7.758, 0.0, 0.0], [0.0, 10.972, 0.0], [0.0, 0.0, 7.745]], "symbols": ["Si", "Si", "Si", "Ge", "Si", "Si", "Si", "Si", "Ge", "Si", "Si", "Si", "Ge", "Si", "Si", "Si", "Si", "Si", "Si", "Si", "Si", "Ge", "Ge", "Si", "Ge", "Si", "Ge", "Si", "Si", "Ge", "Si", "Si"], "positions_A": [[0.008, 0.005, 0.972], [-0.003, 1.362, 2.912], [1.939, 2.7, 2.932], [1.931, 4.067, 0.971], [0.004, -0.0, 4.837], [0.023, 1.349, 6.769], [1.919, 2.726, 6.748], [1.955, 4.09, 4.836], [-0.018, 5.514, 0.972], [0.024, 6.888, 2.909], [1.939, 8.237, 2.909], [1.937, 9.601, 0.978], [0.006, 5.492, 4.837], [-0.003, 6.904, 6.773], [1.92, 8.263, 6.774], [1.933, 9.606, 4.831], [3.873, -0.021, 0.992], [3.883, 1.355, 2.908], [5.82, 2.723, 2.909], [5.826, 4.097, 0.999], [3.877, -0.026, 4.817], [3.854, 1.341, 6.773], [5.84, 2.75, 6.773], [5.802, 4.117, 4.809], [3.896, 5.484, 0.994], [3.855, 6.866, 2.932], [5.819, 8.243, 2.913], [5.823, 9.627, 0.952], [3.872, 5.464, 4.817], [3.882, 6.883, 6.748], [5.839, 8.27, 6.771], [5.826, 9.631, 4.858]]}}, "second_layer": {"material": "Si0.90625Sn0.09375", "cell": "one special quasirandom structure of 32 atoms, and 4 random cells of 256 for its edges", "unstrained_a_by_Vegards_law_A": 5.535, "mean_strain_in_plane_percent": -0.89, "strain_along_growth_axis_percent": 0.42, "mean_tensile_stress_in_plane_GPa": -1.6, "mean_bond_lengths_A": {"Si–Si": 2.359, "Si–Sn": 2.517, "Sn–Sn": 2.678}, "band_gap_eV": {"HSE06": 0.9, "HSE06 with spin–orbit coupling": 0.852}, "standard_errors_of_the_random_cells_mean_eV": {"valence_edge": 0.015, "conduction_edge": 0.003, "gap": 0.016}, "HSE06_valleys_above_conduction_edge_eV": {"Δ": [0.08, 0.08, 0.0], "X": [0.2, 0.2, 0.06], "L": [1.04, 1.04, 0.9, 0.9], "Γ": [1.92]}, "splitting_of_top_two_valence_bands_from_its_parents_under_this_strain_eV": 0.065, "small_cells_own_highest_level_above_the_valence_edge_eV": 0.139, "structure_before_relaxing": {"cell_A": [[7.758, 0.0, 0.0], [0.0, 10.972, 0.0], [0.0, 0.0, 7.87]], "symbols": ["Si", "Si", "Si", "Si", "Si", "Si", "Si", "Si", "Si", "Si", "Si", "Si", "Si", "Si", "Sn", "Si", "Si", "Si", "Si", "Si", "Si", "Si", "Si", "Si", "Si", "Si", "Si", "Si", "Si", "Sn", "Si", "Sn"], "positions_A": [[0.0, 0.0, 0.984], [0.0, 1.372, 2.951], [1.94, 2.743, 2.951], [1.94, 4.114, 0.984], [0.0, 0.0, 4.918], [0.0, 1.372, 6.886], [1.94, 2.743, 6.886], [1.94, 4.114, 4.918], [0.0, 5.486, 0.984], [0.0, 6.858, 2.951], [1.94, 8.229, 2.951], [1.94, 9.6, 0.984], [0.0, 5.486, 4.918], [0.0, 6.858, 6.886], [1.94, 8.229, 6.886], [1.94, 9.6, 4.918], [3.879, 0.0, 0.984], [3.879, 1.372, 2.951], [5.819, 2.743, 2.951], [5.819, 4.114, 0.984], [3.879, 0.0, 4.918], [3.879, 1.372, 6.886], [5.819, 2.743, 6.886], [5.819, 4.114, 4.918], [3.879, 5.486, 0.984], [3.879, 6.858, 2.951], [5.819, 8.229, 2.951], [5.819, 9.6, 0.984], [3.879, 5.486, 4.918], [3.879, 6.858, 6.886], [5.819, 8.229, 6.886], [5.819, 9.6, 4.918]]}, "structure_after_relaxing": {"cell_A": [[7.758, 0.0, 0.0], [0.0, 10.972, 0.0], [0.0, 0.0, 7.861]], "symbols": ["Si", "Si", "Si", "Si", "Si", "Si", "Si", "Si", "Si", "Si", "Si", "Si", "Si", "Si", "Sn", "Si", "Si", "Si", "Si", "Si", "Si", "Si", "Si", "Si", "Si", "Si", "Si", "Si", "Si", "Sn", "Si", "Sn"], "positions_A": [[-0.01, 0.056, 1.024], [-0.005, 1.42, 2.931], [1.918, 2.743, 2.93], [1.916, 4.073, 1.003], [0.088, 0.156, 4.879], [0.018, 1.399, 6.898], [1.939, 2.773, 6.896], [1.916, 4.082, 4.891], [0.002, 5.435, 1.005], [0.015, 6.827, 2.929], [1.935, 8.24, 2.939], [1.932, 9.722, 1.116], [-0.022, 5.464, 4.894], [-0.074, 6.726, 6.901], [1.835, 8.355, 6.867], [1.928, 9.734, 4.764], [3.902, 0.033, 1.004], [3.884, 1.425, 2.93], [5.837, 2.729, 2.946], [5.833, 4.059, 1.017], [3.796, 0.134, 4.892], [3.86, 1.396, 6.896], [5.816, 2.747, 6.877], [5.831, 4.06, 4.875], [3.867, 5.337, 1.118], [3.858, 6.822, 2.923], [5.818, 8.128, 2.835], [5.844, 9.616, 1.015], [3.887, 5.368, 4.772], [3.958, 6.722, 6.893], [5.941, 8.223, 7.011], [5.836, 9.603, 4.901]]}}, "superlattice_before_relaxing": {"cell_A": [[7.758, 0.0, 0.0], [0.0, 10.972, 0.0], [0.0, 0.0, 31.212]], "symbols": ["Si", "Si", "Si", "Ge", "Si", "Si", "Si", "Si", "Ge", "Si", "Si", "Si", "Ge", "Si", "Si", "Si", "Si", "Si", "Si", "Si", "Si", "Ge", "Ge", "Si", "Ge", "Si", "Ge", "Si", "Si", "Ge", "Si", "Si", "Si", "Si", "Si", "Ge", "Si", "Si", "Si", "Si", "Ge", "Si", "Si", "Si", "Ge", "Si", "Si", "Si", "Si", "Si", "Si", "Si", "Si", "Ge", "Ge", "Si", "Ge", "Si", "Ge", "Si", "Si", "Ge", "Si", "Si", "Si", "Si", "Si", "Si", "Si", "Si", "Si", "Si", "Si", "Si", "Si", "Si", "Si", "Si", "Sn", "Si", "Si", "Si", "Si", "Si", "Si", "Si", "Si", "Si", "Si", "Si", "Si", "Si", "Si", "Sn", "Si", "Sn", "Si", "Si", "Si", "Si", "Si", "Si", "Si", "Si", "Si", "Si", "Si", "Si", "Si", "Si", "Sn", "Si", "Si", "Si", "Si", "Si", "Si", "Si", "Si", "Si", "Si", "Si", "Si", "Si", "Si", "Sn", "Si", "Sn"], "positions_A": [[0.008, 0.005, 0.972], [7.756, 1.362, 2.912], [1.939, 2.7, 2.932], [1.931, 4.067, 0.971], [0.004, 10.972, 4.837], [0.023, 1.349, 6.769], [1.919, 2.726, 6.748], [1.955, 4.09, 4.836], [7.74, 5.514, 0.972], [0.024, 6.888, 2.909], [1.939, 8.237, 2.909], [1.937, 9.601, 0.978], [0.006, 5.492, 4.837], [7.755, 6.904, 6.773], [1.92, 8.263, 6.774], [1.933, 9.606, 4.831], [3.873, 10.951, 0.992], [3.883, 1.355, 2.908], [5.82, 2.723, 2.909], [5.826, 4.097, 0.999], [3.877, 10.946, 4.817], [3.854, 1.341, 6.773], [5.84, 2.75, 6.773], [5.802, 4.117, 4.809], [3.896, 5.484, 0.994], [3.855, 6.866, 2.932], [5.819, 8.243, 2.913], [5.823, 9.627, 0.952], [3.872, 5.464, 4.817], [3.882, 6.883, 6.748], [5.839, 8.27, 6.771], [5.826, 9.631, 4.858], [0.008, 0.005, 8.717], [7.756, 1.362, 10.657], [1.939, 2.7, 10.677], [1.931, 4.067, 8.716], [0.004, 10.972, 12.582], [0.023, 1.349, 14.514], [1.919, 2.726, 14.493], [1.955, 4.09, 12.581], [7.74, 5.514, 8.717], [0.024, 6.888, 10.654], [1.939, 8.237, 10.654], [1.937, 9.601, 8.724], [0.006, 5.492, 12.582], [7.755, 6.904, 14.518], [1.92, 8.263, 14.52], [1.933, 9.606, 12.577], [3.873, 10.951, 8.737], [3.883, 1.355, 10.653], [5.82, 2.723, 10.654], [5.826, 4.097, 8.745], [3.877, 10.946, 12.563], [3.854, 1.341, 14.519], [5.84, 2.75, 14.518], [5.802, 4.117, 12.554], [3.896, 5.484, 8.739], [3.855, 6.866, 10.678], [5.819, 8.243, 10.658], [5.823, 9.627, 8.698], [3.872, 5.464, 12.562], [3.882, 6.883, 14.493], [5.839, 8.27, 14.516], [5.826, 9.631, 12.604], [7.749, 0.056, 16.514], [7.753, 1.42, 18.422], [1.918, 2.743, 18.421], [1.916, 4.073, 16.494], [0.088, 0.156, 20.37], [0.018, 1.399, 22.388], [1.939, 2.773, 22.386], [1.916, 4.082, 20.382], [0.002, 5.435, 16.496], [0.015, 6.827, 18.419], [1.935, 8.24, 18.43], [1.932, 9.722, 16.607], [7.736, 5.464, 20.384], [7.685, 6.726, 22.392], [1.835, 8.355, 22.357], [1.928, 9.734, 20.255], [3.902, 0.033, 16.495], [3.884, 1.425, 18.42], [5.837, 2.729, 18.436], [5.833, 4.059, 16.508], [3.796, 0.134, 20.382], [3.86, 1.396, 22.386], [5.816, 2.747, 22.368], [5.831, 4.06, 20.365], [3.867, 5.337, 16.609], [3.858, 6.822, 18.414], [5.818, 8.128, 18.326], [5.844, 9.616, 16.506], [3.887, 5.368, 20.263], [3.958, 6.722, 22.384], [5.941, 8.223, 22.502], [5.836, 9.603, 20.392], [7.749, 0.056, 24.375], [7.753, 1.42, 26.283], [1.918, 2.743, 26.282], [1.916, 4.073, 24.355], [0.088, 0.156, 28.231], [0.018, 1.399, 30.249], [1.939, 2.773, 30.247], [1.916, 4.082, 28.243], [0.002, 5.435, 24.357], [0.015, 6.827, 26.28], [1.935, 8.24, 26.291], [1.932, 9.722, 24.468], [7.736, 5.464, 28.245], [7.685, 6.726, 30.252], [1.835, 8.355, 30.218], [1.928, 9.734, 28.116], [3.902, 0.033, 24.356], [3.884, 1.425, 26.281], [5.837, 2.729, 26.297], [5.833, 4.059, 24.369], [3.796, 0.134, 28.243], [3.86, 1.396, 30.247], [5.816, 2.747, 30.229], [5.831, 4.06, 28.226], [3.867, 5.337, 24.47], [3.858, 6.822, 26.275], [5.818, 8.128, 26.187], [5.844, 9.616, 24.367], [3.887, 5.368, 28.124], [3.958, 6.722, 30.245], [5.941, 8.223, 30.363], [5.836, 9.603, 28.253]]}, "superlattice_after_relaxing": {"cell_A": [[7.758, 0.0, 0.0], [0.0, 10.972, 0.0], [0.0, 0.0, 31.212]], "symbols": ["Si", "Si", "Si", "Ge", "Si", "Si", "Si", "Si", "Ge", "Si", "Si", "Si", "Ge", "Si", "Si", "Si", "Si", "Si", "Si", "Si", "Si", "Ge", "Ge", "Si", "Ge", "Si", "Ge", "Si", "Si", "Ge", "Si", "Si", "Si", "Si", "Si", "Ge", "Si", "Si", "Si", "Si", "Ge", "Si", "Si", "Si", "Ge", "Si", "Si", "Si", "Si", "Si", "Si", "Si", "Si", "Ge", "Ge", "Si", "Ge", "Si", "Ge", "Si", "Si", "Ge", "Si", "Si", "Si", "Si", "Si", "Si", "Si", "Si", "Si", "Si", "Si", "Si", "Si", "Si", "Si", "Si", "Sn", "Si", "Si", "Si", "Si", "Si", "Si", "Si", "Si", "Si", "Si", "Si", "Si", "Si", "Si", "Sn", "Si", "Sn", "Si", "Si", "Si", "Si", "Si", "Si", "Si", "Si", "Si", "Si", "Si", "Si", "Si", "Si", "Sn", "Si", "Si", "Si", "Si", "Si", "Si", "Si", "Si", "Si", "Si", "Si", "Si", "Si", "Si", "Sn", "Si", "Sn"], "positions_A": [[-0.004, 0.086, 1.002], [7.745, 1.36, 2.981], [1.936, 2.667, 2.972], [1.916, 4.01, 1.004], [0.007, 10.942, 4.878], [0.026, 1.342, 6.795], [1.919, 2.725, 6.769], [1.96, 4.093, 4.854], [7.724, 5.446, 0.973], [0.021, 6.887, 2.886], [1.942, 8.244, 2.939], [1.935, 9.743, 1.12], [0.014, 5.506, 4.842], [7.759, 6.899, 6.801], [1.922, 8.256, 6.826], [1.936, 9.578, 4.881], [3.902, 11.021, 0.95], [3.902, 1.352, 2.925], [5.831, 2.709, 2.963], [5.837, 3.988, 0.998], [3.877, 10.926, 4.83], [3.855, 1.337, 6.786], [5.844, 2.751, 6.788], [5.802, 4.14, 4.83], [3.907, 5.347, 1.142], [3.862, 6.864, 2.97], [5.821, 8.254, 2.939], [5.848, 9.659, 0.994], [3.869, 5.481, 4.865], [3.882, 6.878, 6.803], [5.84, 8.259, 6.813], [5.826, 9.614, 4.902], [0.008, 0.006, 8.749], [7.755, 1.355, 10.691], [1.938, 2.689, 10.714], [1.932, 4.056, 8.75], [0.003, 10.975, 12.62], [0.02, 1.349, 14.558], [1.916, 2.739, 14.562], [1.955, 4.075, 12.621], [7.741, 5.507, 8.751], [0.025, 6.884, 10.694], [1.939, 8.238, 10.685], [1.936, 9.603, 8.76], [0.007, 5.483, 12.627], [7.757, 6.887, 14.581], [1.92, 8.251, 14.529], [1.932, 9.606, 12.604], [3.874, 10.951, 8.762], [3.884, 1.348, 10.687], [5.821, 2.714, 10.685], [5.829, 4.085, 8.774], [3.876, 10.949, 12.607], [3.854, 1.34, 14.578], [5.84, 2.76, 14.564], [5.801, 4.108, 12.584], [3.899, 5.473, 8.784], [3.854, 6.863, 10.715], [5.819, 8.243, 10.689], [5.824, 9.625, 8.729], [3.87, 5.454, 12.59], [3.88, 6.865, 14.524], [5.837, 8.256, 14.533], [5.826, 9.629, 12.634], [7.763, -0.023, 16.486], [7.766, 1.425, 18.35], [1.924, 2.776, 18.381], [1.931, 4.13, 16.46], [0.085, 0.191, 20.325], [0.017, 1.403, 22.36], [1.939, 2.774, 22.363], [1.913, 4.078, 20.361], [0.016, 5.503, 16.495], [0.019, 6.829, 18.441], [1.932, 8.234, 18.401], [1.934, 9.581, 16.471], [7.729, 5.451, 20.377], [7.679, 6.733, 22.364], [1.832, 8.363, 22.301], [1.922, 9.763, 20.201], [3.871, -0.039, 16.541], [3.867, 1.428, 18.402], [5.829, 2.743, 18.379], [5.822, 4.168, 16.508], [3.793, 0.154, 20.368], [3.858, 1.399, 22.373], [5.814, 2.745, 22.349], [5.832, 4.036, 20.339], [3.859, 5.477, 16.466], [3.851, 6.826, 18.378], [5.818, 8.118, 18.301], [5.82, 9.588, 16.468], [3.891, 5.349, 20.212], [3.96, 6.73, 22.325], [5.941, 8.238, 22.458], [5.838, 9.627, 20.346], [7.749, 0.055, 24.342], [7.754, 1.425, 26.248], [1.919, 2.752, 26.245], [1.917, 4.084, 24.32], [0.089, 0.153, 28.192], [0.023, 1.397, 30.206], [1.942, 2.76, 30.179], [1.916, 4.094, 28.202], [0.001, 5.442, 24.325], [0.013, 6.831, 26.241], [1.935, 8.239, 26.261], [1.931, 9.716, 24.43], [7.733, 5.471, 28.199], [7.678, 6.746, 30.188], [1.832, 8.367, 30.217], [1.927, 9.729, 28.092], [3.898, 0.032, 24.33], [3.882, 1.429, 26.247], [5.835, 2.734, 26.265], [5.831, 4.068, 24.339], [3.794, 0.128, 28.199], [3.859, 1.393, 30.19], [5.817, 2.735, 30.185], [5.831, 4.065, 28.194], [3.867, 5.351, 24.424], [3.859, 6.825, 26.24], [5.817, 8.131, 26.157], [5.842, 9.619, 24.336], [3.889, 5.377, 28.097], [3.961, 6.738, 30.22], [5.942, 8.24, 30.353], [5.836, 9.604, 28.227]]}, "run_times": ["r²SCAN+rVV10 relaxation of the 32-atom cell in our DFT code, 2 runs (32 atoms): 9 to 11 s each on 16 vCPUs (AMD EPYC, Intel Xeon).", "HSE06 levels of the 32-atom cell in our DFT code, 2 runs (32 atoms): 13 to 15 s each on 16 vCPUs (AMD EPYC, Intel Xeon).", "r²SCAN+rVV10 relaxation of a random cell of 256 atoms in our DFT code, 8 runs (256 atoms): 81 to 333 s each on 32 vCPUs (AMD EPYC, Intel Xeon).", "HSE06 levels of a random cell of 256 atoms in our DFT code, 4 runs (256 atoms): 17 to 20 s each on one H100.", "HSE06 levels of a random cell of 256 atoms in our DFT code, 4 runs (256 atoms): 16 to 19 s each on one H200."]}